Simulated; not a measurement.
{"formula": "Fr2GaCl5", "space_group": "I4mm", "property": "electric field gradients and quadrupole couplings", "method": {"name": "r²SCAN+rVV10", "program": "dft", "known_error": "In our tests on 74 crystals, 83 quadrupole couplings of various elements lay typically 10% from the measured ones, and within 25% four times in five, though small ones can be far off."}, "notes": ["The gradients are for atoms at rest. Vzz is the tensor's principal value of largest size. A coupling is the size of eQVzz/h, for the isotope's tabulated quadrupole moment Q (Stone, IAEA, INDC(NDS)-0833, 2021). A site's number counts its element's sites in the structure's order.", "We haven't compared a gradient at Fr with measurement, so the known error doesn't cover it.", "The values leave out spin–orbit coupling.", "The remaining notes are on the crystal's structure and ground state.", "Nearly all the compounds of Fr from which the hull is built are copies of like elements' compounds, so a missing competing phase is likelier than usual.", "The gap of a halide in r²SCAN+rVV10 is typically 25 to 35% too narrow, by our tests."], "structure": {"cell": {"a": 7.509, "c": 9.826}, "sites": [["Fr", "4b", 0, 0.5, 0], ["Ga", "2a", 0, 0, 0.204], ["Cl", "2a", 0, 0, 0.9782], ["Cl", "8c", 0.2145, 0.2145, 0.2543]], "relaxed_in": "r²SCAN+rVV10", "starting_structure": "a guess, made by putting other elements into another crystal's structure, with its cell estimated from like compounds, by learned potentials and a fit to DFT's volumes"}, "values": {"sites": {"Fr": {"Vzz_1e21_V_per_m2": 10.2, "asymmetry": 0.28}, "Ga": {"Vzz_1e21_V_per_m2": 2.36, "asymmetry": 0.0, "isotope": "69Ga", "quadrupole_coupling_size_MHz": 9.78, "highest_NQR_line_MHz": 4.89}, "Cl1": {"Vzz_1e21_V_per_m2": 15.4, "asymmetry": 0.0, "Vzz_axis": "along c (towards a neighbouring Ga)", "isotope": "35Cl", "quadrupole_coupling_size_MHz": 30.5, "highest_NQR_line_MHz": 15.2}, "Cl2": {"Vzz_1e21_V_per_m2": 13.6, "asymmetry": 0.31, "Vzz_axis": "towards a neighbouring Ga", "isotope": "35Cl", "quadrupole_coupling_size_MHz": 26.8, "highest_NQR_line_MHz": 13.6}}}, "ground_state": {"method": "r²SCAN+rVV10", "program": "dft", "energy_above_hull_meV_per_atom": 36, "magnetic_order": "none"}, "notes_on_the_results": {"notes": ["By Löwdin's projections, Cl1's p orbital along the axis of Vzz holds 1.64 electrons, and the two across it 1.92 each on average; Cl2's p orbital along the axis of Vzz holds 1.68 electrons, and the two across it 1.93 each on average. These counts move charge from anions to cations, so they compare only between sites with like neighbours, and to about 0.03 electron. In our tests such counts followed large changes of a gradient, but not always those of about 10%."]}, "run_times": {"this_property": ["r²SCAN+rVV10 single point with electric field gradients (8 atoms, 5×5×5 k-mesh): 37 s on 4 vCPUs (Intel Xeon).", "r²SCAN+rVV10 single point (8 atoms, 5×5×5 k-mesh): 45 s on 4 vCPUs (Intel Xeon).", "Together these used 5.5 vCPU-minutes."]}}